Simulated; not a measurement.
{"formula": "Y6PdGe2", "space_group": "P-62m", "property": "electric field gradients and quadrupole couplings", "method": {"name": "r²SCAN", "program": "our DFT code", "known_error": "In our tests on 74 crystals, none a known magnet or with a U, 83 quadrupole couplings lay typically 10% from the measured ones, but small ones can be far off, and in four salts with nearly degenerate d orbitals Fe's Mössbauer splittings were mostly 1.6 to 3 times too large."}, "notes": ["The gradients are for atoms at rest. Vzz is the tensor's principal value of largest size. A coupling is the size of eQVzz/h, for the isotope's tabulated quadrupole moment Q (Stone, IAEA, INDC(NDS)-0833, 2021). A site's number counts its element's sites in the structure's order.", "The gradient at Pd is what is left of large parts that cancel. In our repeats of gradients over 0.3 × 10²¹ V/m² that passed our other checks, our DFT code's and VASP's sizes differed by over a quarter at 3 of 36 sites of Pd and 12 of 55 of Pt.", "The gradients are those of the magnetic state, whose order, uneven filling of the orbitals or slight distortion can give a site a gradient or an asymmetry that the structure's symmetry forbids. Where it makes a site's atoms differ, the largest is given. An NQR line leaves out the hyperfine field of that order, which would split it.", "The remaining notes are on the crystal's structure and ground state.", "r²SCAN can give a metal moments that are too large, or that the real one lacks, and can choose the wrong order."], "caution": "Some of these results are doubtful; see the notes after them.", "values": {"sites": {"Y1": {"Vzz_1e21_V_per_m2": 1.07, "asymmetry": 0.14}, "Y2": {"Vzz_1e21_V_per_m2": 1.02, "asymmetry": 0.72}, "Pd": {"Vzz_1e21_V_per_m2": 11.2, "asymmetry": 0.0, "isotope": "105Pd", "quadrupole_coupling_size_MHz": 178, "highest_NQR_line_MHz": 53.5}, "Ge": {"Vzz_1e21_V_per_m2": 2.48, "asymmetry": 0.0, "Vzz_axis": "along c", "isotope": "73Ge", "quadrupole_coupling_size_MHz": 11.8, "highest_NQR_line_MHz": 1.96}}}, "structure": {"cell": {"a": 8.007, "c": 4.192}, "sites": [["Y", "3f", 0.4074, 0, 0], ["Y", "3g", 0.7424, 0, 0.5], ["Pd", "1a", 0, 0, 0], ["Ge", "2d", "1/3", "2/3", 0.5]], "relaxed_in": "r²SCAN", "starting_structure": "a calculated one from the Open Quantum Materials Database"}, "ground_state": {"method": "r²SCAN", "program": "our DFT code", "energy_above_hull_meV_per_atom": 68, "magnetic_order": "ferromagnetic"}, "notes_on_the_results": {"notes": ["By Löwdin's projections, Ge's p orbital along the axis of Vzz holds 1.11 electrons, and the two across it 1.14 each on average. These counts move charge from anions to cations, so they compare only between sites with like neighbours, and to about 0.03 electron. In our tests an imbalance of under 0.2 electron followed the gradient poorly.", "At Y1, Y2 and Pd, a coarser mesh of k-points may change the gradient by up to a quarter, or by 0.04 × 10²¹ V/m² where it is small."]}, "run_times": {"this_property": ["Our DFT code, r²SCAN single point with electric field gradients, 2 runs (9 atoms, spin-polarised): 40 s (960 k-points) and 90 s (2,000 k-points) on 16 vCPUs (AMD EPYC).", "Our DFT code, r²SCAN single point (9 atoms, 432 k-points, spin-polarised): 2.1 min on 4 vCPUs (AMD EPYC).", "Together these used 43 vCPU-minutes."]}}